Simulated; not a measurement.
{"formula": "K3LaTe2O9", "space_group": "P6_3/mmc", "property": "orbital make-up of the electronic states", "method": {"name": "r²SCAN, with Löwdin's projections of the states", "program": "our DFT code", "known_error": "In our tests on 61 crystals, our DFT code and VASP agreed within 0.05 eV on a centre and 1 point on a share nine times in ten, but another choice of orbitals often changes a share by 10 to 60% of itself, and typically moves a centre by 0.1 eV, or by 0.3 for an early metal's d and 0.7 for a metal's p."}, "notes": ["Our DFT code projects the states on free atoms' orbitals, made orthogonal by Löwdin's method, and our own script averages over energy, so counts and shares are approximate.", "A shell's centre is the mean energy of the middle 80% of its filled states, over all its element's atoms, and its marks are the means around their 10% and 90% points. Its count includes its share of the bonds, so a formally empty shell has one too.", "What a shell has below the lowest energy that is counted, as in the 2s bands of N, O and F, is left out, so its count can be short.", "Energies are from the valence-band top, and states are counted down to −12 eV, or −17 for K 3p and Te 5s. A shell may have gaps between its marks, so its centre is a mean and needn't be a level. Weight in a distant band can pull a mark far out, and the centre too.", "The shares of the highest filled and the lowest empty state are means over any states that are degenerate with them. Those within 0.3 eV can differ, since a flatter band nearby can outweigh that state.", "The rest of the states lies in shells that aren't named, such as most elements' outer s, or in no orbital, as between the atoms. At the lowest empty state it is so large that the named shells are a poor description. Most metals' empty p shells aren't projected on, so their neighbours' counts and shares take in part of that weight.", "The d shell of La is wide enough to take in part of the neighbours' states, so its weight in the filled states can be too high.", "The f shell of La is empty in the free atom, so its count is mixed in from other states, and its weight in the filled states depends much on the projection.", "These states are calculated without spin–orbit coupling, which would split Te 5p.", "The remaining notes are on the crystal's structure and ground state.", "The gap in r²SCAN is typically 20 to 30% too narrow, by our tests."], "values": {"filled_shells": {"K 3p": {"electrons_per_atom": 6.0, "centre_eV": -11.74, "lower_mark_eV": -11.9, "upper_mark_eV": -11.4}, "La 5d": {"electrons_per_atom": 1.2, "centre_eV": -2.74, "lower_mark_eV": -6.6, "upper_mark_eV": -1.2}, "La 4f": {"electrons_per_atom": 0.2, "centre_eV": -1.79, "lower_mark_eV": -4.7, "upper_mark_eV": -0.7}, "Te 5s": {"electrons_per_atom": 0.7, "centre_eV": -8.97, "lower_mark_eV": -10.8, "upper_mark_eV": -8.1}, "Te 5p": {"electrons_per_atom": 1.3, "centre_eV": -4.86, "lower_mark_eV": -5.5, "upper_mark_eV": -3.9}, "O 2p": {"electrons_per_atom": 5.0, "centre_eV": -1.97, "lower_mark_eV": -5.2, "upper_mark_eV": -0.6}}, "shares_within_0.3_eV_of_the_valence_band_top_percent": {"O 2p": 98, "the rest": 1}, "shares_within_0.3_eV_of_the_conduction_band_bottom_percent": {"O 2p": 35, "Te 5s": 25, "La 5d": 4, "La 4f": 1, "the rest": 34}, "shares_of_the_highest_filled_state_percent": {"O 2p": 100}, "shares_of_the_lowest_empty_state_percent": {"O 2p": 31, "Te 5s": 19, "the rest": 50}}, "structure": {"cell": {"a": 6.075, "c": 15.1}, "sites": [["K", "2b", 0, 0, 0.25], ["K", "4f", "1/3", "2/3", 0.1172], ["La", "2a", 0, 0, 0], ["Te", "4f", "1/3", "2/3", 0.6561], ["O", "6h", 0.5288, 0.0576, 0.25], ["O", "12k", 0.1794, 0.3588, 0.5946]], "relaxed_in": "r²SCAN", "starting_structure": "a measured one from the Crystallography Open Database"}, "ground_state": {"method": "r²SCAN", "program": "our DFT code", "energy_above_hull_meV_per_atom": 0, "magnetic_order": "none"}, "notes_on_the_results": {"notes": ["The highest energy at which K 3p holds most of the states is −11.41 eV, and the next band begins 1.65 eV above that."]}, "run_times": {"this_property": ["Our DFT code, r²SCAN single point with density of states (30 atoms, 75 k-points, 484-point k-mesh for the density of states): 32 s on 16 vCPUs (AMD EPYC)."]}}